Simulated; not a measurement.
{"material": "amorphous B₄₃P₂₉Si₂₈ oxide", "family": "silicate glasses and oxynitrides", "design": {"base": "B", "second": "Si", "second_percent": 28, "third": "P", "third_percent": 29, "fourth": null, "fourth_percent": 0, "nitrogen": 0}, "nominal_atomic_percent": {"B": 14.68, "O": 65.87, "P": 9.9, "Si": 9.56}, "method": "One cell of this glass, which learned potentials quenched from the melt and DFT then relaxed. One cell's values scatter about the glass's. Springs kept the hot anions from pairing. So fast a quench leaves more disorder than a real glass has, and the composition may really crystallise or unmix. VASP then calculated the cells in r²SCAN+rVV10 at one k-point, without spin. A cell counts as relaxed if no force is over 0.15 eV/Å. A learned potential proposes how the ions follow a strain or a field, and directions in which it slides are pinned. That can leave one cell's modulus a fifth too high. The moduli are Voigt's averages, an upper bound. Neighbours are counted within 1.32 times the cation's usual distance to its three nearest anions, and their means are over the cations. The mean bond length averages each kind of bond's median. The formation energy is from the elements' crystals and molecules, whose runs had their own cutoff and k-meshes, with no correction. The electrons' responses are plain r²SCAN's. The spectrum is of independent electrons on a finer mesh, with the empty bands raised by HSE06's shift. Tauc's line is fitted where α is 30,000 to 200,000 per cm, and no gap is given where it ends well below the cells' lowest transitions. The index is at 633 nm, from ε∞ in a finite field, with that spectrum's dispersion.", "check_against_measurements": {"summary": "Against measurements on dense films and bulk glasses of oxides and oxynitrides, this method's mean error, and its root-mean-square error in a change, were: density 1% low and 5% (45 cases); Young's modulus 18% low and 21% (29 cases); index 1% high and 3% (34 cases); dielectric constant κ 3% low and 37% (76 cases); Tauc gap 13% low and 23% (31 cases, and 1 with no value). Over amorphous materials of all sorts, they were 1% high and 2% for 50 bond lengths, and 1% high and 13% for 53 coordination numbers. No formation energy or thermal conductivity was compared.", "properties": {"density": {"bar": "met", "least_change_taken_as_resolved": "12%"}, "Young's modulus": {"bar": "missed, with an error in a change of 21% (23% among films), against a bar of 11% and 64% for predicting no change", "least_change_taken_as_resolved": "26%"}, "refractive index": {"bar": "missed, with an error in a change of 4.1% among films, against a bar of 3.5% and 19% for predicting no change", "least_change_taken_as_resolved": "7%"}, "dielectric constant κ": {"bar": "missed, with an error in a change of 37% (45% among films), against a bar of 15% and 90% for predicting no change", "least_change_taken_as_resolved": "57%"}, "Tauc gap": {"bar": "missed, with an error in a change of 23%, against a bar of 9% and 39% for predicting no change", "least_change_taken_as_resolved": "26%"}, "mean bond length": {"bar": "missed, with an error in a change of 2.7% among films, against a bar of 2% and 22% for predicting no change", "least_change_taken_as_resolved": "4%"}, "mean coordination number": {"bar": "missed, with an error in a change of 13% (15% among films), against a bar of 10% and 69% for predicting no change", "least_change_taken_as_resolved": "17%"}}}, "atoms_in_the_cell": {"B": 14, "O": 64, "P": 10, "Si": 9}, "density_g_per_cm3": 2.267, "youngs_modulus_gpa": 65.812, "mean_coordination": 3.788, "mean_bond_length_angstrom": 1.512, "formation_energy_ev_per_atom": -2.553, "static_dielectric_constant": 4.2, "refractive_index": 1.493, "tauc_gap_ev": 7.85, "bulk_modulus_gpa": 35.876, "shear_modulus_gpa": 27.553, "electronic_dielectric_constant": 2.207, "hse06_gap_between_levels_at_gamma_ev": 6.918, "failures": [], "structure_from_the_learned_potential": {"cubic_cell_side_angstrom": 10.8, "positions_angstrom": {"B": [[6.618, 4.426, 8.173], [2.386, 5.065, 7.623], [9.486, 0.999, 10.336], [9.392, 1.19, 3.545], [9.214, 4.624, 5.73], [7.369, 2.807, 3.422], [1.918, 1.151, 9.513], [0.311, 1.438, 7.47], [6.791, 9.274, 10.142], [3.089, 2.705, 0.224], [9.934, 3.43, 0.33], [3.448, 1.24, 2.065], [5.712, 9.878, 4.666], [6.228, 7.637, 5.612]], "O": [[5.108, 0.242, 4.916], [6.218, 7.154, 4.092], [5.067, 7.728, 1.927], [5.955, 9.026, 5.651], [1.029, 6.082, 0.132], [6.849, 5.549, 0.62], [2.409, 3.815, 6.83], [10.065, 7.34, 6.638], [4.605, 2.574, 0.23], [9.621, 9.144, 1.778], [10.316, 6.177, 8.967], [1.545, 6.089, 7.097], [9.905, 2.05, 7.353], [4.356, 1.826, 2.886], [2.249, 10.768, 10.112], [7.539, 7.819, 2.074], [5.957, 4.603, 6.859], [10.063, 4.747, 6.805], [7.018, 2.988, 0.207], [6.142, 1.298, 9.471], [10.255, 10.766, 10.787], [1.132, 9.874, 1.568], [4.014, 2.524, 5.445], [9.479, 2.183, 0.13], [0.586, 8.354, 9.816], [2.05, 3.753, 4.278], [0.384, 3.696, 10.642], [8.682, 0.027, 4.104], [6.87, 5.697, 8.746], [6.446, 2.357, 4.316], [9.056, 10.033, 6.516], [1.07, 1.024, 6.392], [10.414, 1.666, 4.489], [7.438, 7.258, 6.205], [8.651, 0.8, 9.266], [3.056, 8.52, 0.442], [0.155, 10.067, 4.811], [9.021, 5.676, 4.869], [3.571, 10.705, 1.731], [10.208, 0.733, 2.341], [8.53, 2.202, 3.101], [3.774, 5.544, 7.763], [2.581, 1.997, 1.324], [7.378, 1.253, 7.252], [7.059, 3.942, 2.673], [7.799, 9.78, 0.227], [1.823, 4.716, 8.942], [9.153, 4.343, 0.942], [2.037, 0.746, 4.073], [2.603, 2.286, 9.749], [5.455, 9.355, 10.583], [9.53, 7.17, 0.305], [9.116, 8.423, 4.511], [0.804, 1.203, 8.707], [5.558, 3.719, 9.039], [4.898, 6.814, 10.28], [7.297, 7.814, 10.193], [2.755, 4.21, 0.395], [4.026, 4.982, 5.322], [6.903, 9.91, 8.742], [5.109, 6.967, 6.273], [7.788, 3.598, 8.152], [6.076, 9.528, 3.318], [8.488, 3.452, 5.659]], "P": [[9.39, 9.865, 5.103], [10.771, 7.082, 10.157], [1.554, 4.687, 10.41], [0.814, 0.747, 4.862], [5.792, 2.705, 10.127], [6.24, 8.048, 2.877], [4.759, 5.536, 6.59], [2.985, 3.715, 5.385], [7.284, 0.567, 8.627], [10.492, 10.35, 1.472]], "Si": [[8.883, 7.168, 5.551], [8.459, 8.387, 0.806], [4.956, 1.738, 4.356], [8.444, 2.616, 7.062], [7.545, 4.228, 1.183], [4.597, 8.128, 0.376], [2.521, 10.026, 0.701], [10.774, 6.104, 7.363], [6.454, 6.39, 10.095]]}}, "structure_relaxed_by_dft": {"cubic_cell_side_angstrom": 10.838, "positions_angstrom": {"B": [[6.637, 4.445, 8.209], [2.397, 5.075, 7.647], [9.522, 1.004, 10.382], [9.411, 1.184, 3.552], [9.239, 4.64, 5.756], [7.39, 2.819, 3.432], [1.913, 1.154, 9.549], [0.297, 1.447, 7.5], [6.821, 9.321, 10.179], [3.098, 2.715, 0.219], [9.978, 3.446, 0.319], [3.46, 1.253, 2.075], [5.747, 9.91, 4.681], [6.253, 7.658, 5.617]], "O": [[5.154, 0.247, 4.928], [6.25, 7.184, 4.089], [5.102, 7.776, 1.926], [5.971, 9.044, 5.662], [1.03, 6.096, 0.119], [6.885, 5.573, 0.612], [2.434, 3.819, 6.858], [10.103, 7.358, 6.656], [4.62, 2.577, 0.212], [9.674, 9.151, 1.762], [10.37, 6.218, 8.996], [1.542, 6.087, 7.116], [9.925, 2.054, 7.393], [4.361, 1.83, 2.909], [2.232, 10.81, 10.161], [7.569, 7.859, 2.081], [5.971, 4.62, 6.894], [10.083, 4.769, 6.841], [7.037, 3.005, 0.209], [6.18, 1.321, 9.505], [10.282, 10.795, 10.827], [1.131, 9.937, 1.574], [4.028, 2.513, 5.472], [9.553, 2.188, 0.131], [0.584, 8.383, 9.9], [2.067, 3.737, 4.316], [0.376, 3.732, 10.64], [8.708, 0.02, 4.133], [6.889, 5.719, 8.781], [6.456, 2.391, 4.33], [9.081, 10.061, 6.54], [1.046, 1.047, 6.405], [10.447, 1.665, 4.484], [7.469, 7.281, 6.21], [8.666, 0.822, 9.325], [3.078, 8.568, 0.446], [0.142, 10.117, 4.84], [9.055, 5.695, 4.892], [3.569, 10.754, 1.74], [10.209, 0.698, 2.346], [8.545, 2.195, 3.115], [3.787, 5.567, 7.771], [2.6, 2.019, 1.331], [7.414, 1.255, 7.292], [7.098, 3.958, 2.677], [7.836, 9.813, 0.231], [1.847, 4.738, 8.973], [9.183, 4.349, 0.933], [2.033, 0.749, 4.106], [2.603, 2.29, 9.786], [5.486, 9.397, 10.624], [9.556, 7.176, 0.29], [9.154, 8.46, 4.537], [0.806, 1.205, 8.73], [5.583, 3.738, 9.085], [4.925, 6.853, 10.32], [7.327, 7.848, 10.234], [2.751, 4.227, 0.391], [4.043, 4.968, 5.35], [6.933, 9.963, 8.776], [5.137, 6.963, 6.263], [7.807, 3.612, 8.178], [6.113, 9.56, 3.33], [8.518, 3.46, 5.684]], "P": [[9.417, 9.9, 5.129], [10.811, 7.103, 10.203], [1.557, 4.7, 10.433], [0.804, 0.756, 4.883], [5.815, 2.718, 10.166], [6.272, 8.084, 2.88], [4.777, 5.546, 6.607], [3.006, 3.704, 5.417], [7.317, 0.579, 8.669], [10.52, 10.373, 1.466]], "Si": [[8.918, 7.193, 5.568], [8.491, 8.403, 0.798], [4.979, 1.742, 4.374], [8.468, 2.627, 7.093], [7.576, 4.249, 1.182], [4.619, 8.172, 0.376], [2.523, 10.065, 0.708], [10.809, 6.124, 7.39], [6.482, 6.421, 10.132]]}}, "run_times": ["melt and quench on the learned potential PET-MAD-S 1.6 (with VASP's single points, to correct its pressure), 6 runs (97 to 99 atoms): 4,687 to 9,972 s each on 4 vCPUs (AMD EPYC).", "r²SCAN+rVV10 relaxation in VASP, 6 runs (97 to 99 atoms): 243 to 1,119 s each on 16 vCPUs (AMD EPYC, Intel Xeon).", "r²SCAN response to a field in VASP, 4 runs (97 to 99 atoms): 962 to 1,673 s each on 16 vCPUs (AMD EPYC).", "r²SCAN response to a field in VASP (again, by damped steps, as the Born charges had missed their sum rule), 2 runs (97 atoms): 2,009 to 2,806 s each on 16 vCPUs (AMD EPYC).", "r²SCAN+rVV10 force constants in VASP, 4 runs (97 to 99 atoms): 542 to 876 s each on 16 vCPUs (AMD EPYC, Intel Xeon).", "r²SCAN+rVV10 elastic constants in VASP, 6 runs (97 to 99 atoms): 725 to 1,118 s each on 16 vCPUs (AMD EPYC).", "HSE06 levels in VASP, 4 runs (97 to 99 atoms): 108 to 166 s each on 16 vCPUs (AMD EPYC, Intel Xeon).", "r²SCAN optical spectrum in VASP, 4 runs (97 to 99 atoms): 370 to 630 s each on 16 vCPUs (AMD EPYC, Intel Xeon)."]}